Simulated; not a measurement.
{"formula": "Cd4P2I3", "space_group": "Pbca", "property": "relaxed structure and ground state", "method": {"name": "optB86b-vdW", "program": "VASP 6.6.1", "in_general": "The crystal is relaxed with density functional theory in VASP, a plane-wave PAW code, using optB86b-vdW, a nonlocal van der Waals functional, with spin. DFT starts from a learned potential's guess (PET-MAD or PET-OMat) where that lies near the starting structure, and from the starting structure too where the guess goes far. A few collinear magnetic orders are tried wherever a moment survives, and the relaxation keeps the starting symmetry unless such an order lowers it. All this is at 0 K, for perfectly ordered crystals, without zero-point energy, spin–orbit coupling or a Hubbard U. VASP gives the energies, forces and stresses, and our own optimiser moves the atoms and the cell, with the stress corrected for the finite cutoff.", "caveats": ["Spin–orbit coupling, which is left out, may narrow this gap. In our tests on 207 iodides, pooled over methods from PBE and r²SCAN to hybrids and G₀W₀, it took 0.2 eV off the gap in the median, and up to 0.5."]}, "values": {"volume_Å3_per_atom": 28.94, "density_g_per_cm3": 5.69, "formation_energy_eV_per_atom": -0.336, "band_gap_eV": 1.48, "least_direct_gap_eV": 1.49, "magnetic_order": "none"}, "structure": {"cell": {"a": 12.63, "b": 12.967, "c": 12.724}, "sites": [["Cd", "8c", 0.0417, 0.214, 0.0701], ["Cd", "8c", 0.087, 0.062, 0.7912], ["Cd", "8c", 0.095, 0.5157, 0.9287], ["Cd", "8c", 0.2031, 0.5896, 0.5774], ["P", "8c", 0.0537, 0.5467, 0.4516], ["P", "8c", 0.0955, 0.1031, 0.5974], ["I", "8c", 0.0635, 0.7469, 0.6761], ["I", "8c", 0.1856, 0.0782, 0.2457], ["I", "8c", 0.2473, 0.6816, 0.9287]], "relaxed_in": "optB86b-vdW", "starting_structure": "a measured one from the Crystallography Open Database", "before_relaxation": {"space_group": "Pbca", "cell": {"a": 12.654, "b": 12.89, "c": 12.725}, "sites": [["Cd", "8c", 0.041, 0.2146, 0.0735], ["Cd", "8c", 0.0881, 0.0579, 0.7902], ["Cd", "8c", 0.0947, 0.5178, 0.9304], ["Cd", "8c", 0.2032, 0.5928, 0.5745], ["P", "8c", 0.0531, 0.5476, 0.452], ["P", "8c", 0.0964, 0.102, 0.5982], ["I", "8c", 0.0631, 0.7485, 0.676], ["I", "8c", 0.1828, 0.0748, 0.247], ["I", "8c", 0.2471, 0.6812, 0.9296]]}}, "measured": ["Measured at an unlisted temperature: a = 12.654 Å, b = 12.890 Å and c = 12.725 Å (Rebbah et al., Acta Crystallographica B, 1980; COD 1001135). The relaxed volume is 0.4% larger. In the measured cell, the relaxed fractional coordinates put every atom within 0.06 Å of its measured place."], "notes_on_the_results": {"notes": ["Relaxed Cd₄P₂I₃: space group Pbca, 72 atoms in the primitive cell, 28.94 Å³ per atom, 5.69 g/cm³", "Neighbours: Cd1 has 2 P at 2.49 and 2.50 Å (167° apart) and 4 I at 3.24 to 3.53 Å [1 more I at 3.89 Å]. Cd2 has 2 P at 2.52 Å (157° apart) and 3 I (1 at 3.09, 1 at 3.14 and 1 at 3.45 Å) [1 more I at 3.92 Å]. Cd3 has 2 P at 2.64 and 2.68 Å, 2 I at 2.87 and 2.89 Å and 1 Cd at 3.04 Å [CdP₂I₂ tetrahedron, angles 93 to 116°]. Cd4 has 2 P at 2.54 and 2.56 Å (145° apart), 3 I (1 at 2.98, 1 at 3.06 and 1 at 3.56 Å) and 1 Cd at 3.46 Å [1 more I at 4.04 Å]. P1 has 1 P at 2.20 Å and 3 Cd (1 at 2.50, 1 at 2.52 and 1 at 2.54 Å). P2 has 5 Cd at 2.49 to 2.68 Å. I1 has 4 Cd at 2.98 to 3.53 Å. I2 and I3 have 4 Cd at 2.87 to 3.56 Å.", "Formation energy: −0.336 eV per atom, from hcp Cd (space group P6_3/mmc), black P (space group Cmce; measured enthalpies usually start from red P or else from white P, which lies higher) and solid I₂ (space group Cmce).", "Magnetism: no moments survive from a start with parallel spins.", "Band gap (optB86b-vdW): 1.48 eV, indirect, from a point near k = (0.44, 0, 0.21) to Γ. At their nearest, the two edges' k-points lie 0.24 Å⁻¹ apart. The least direct gap is 1.49 eV, at Γ. Spin–orbit coupling, which is left out, may narrow this gap. In our tests on 207 iodides, pooled over methods from PBE and r²SCAN to hybrids and G₀W₀, it took 0.2 eV off the gap in the median, and up to 0.5. Here k is in the reciprocal axes of the conventional cell."]}, "run_times": {"this_calculation": ["The learned potential PET-MAD, first guess at the structure, which DFT may not use (72 atoms): 16 s on 4 vCPUs (AMD EPYC).", "VASP, optB86b-vdW single point, 2 runs (72 atoms): 16 min (2 k-points, spin-polarised, light settings) and 38 min (3×3×3 k-mesh) on 32 vCPUs (Intel Xeon).", "The learned potential PET-OMat, finite-difference Hessian to precondition DFT's relaxation (72 atoms): 23 s on 4 vCPUs (AMD EPYC).", "VASP, optB86b-vdW relaxation (72 atoms, 2 k-points, 4 steps): 36 min on 32 vCPUs (Intel Xeon).", "VASP, optB86b-vdW single point with band energies (72 atoms, 4 k-points, bands at 70 k-points): 3.1 h on 32 vCPUs (AMD EPYC).", "Together these used 146 vCPU-hours."]}}